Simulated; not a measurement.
{"film": "amorphous In–Zn oxide (In:Zn = 1:5)", "defect": "one added H", "method": "Plane-wave PAW DFT in VASP 6.6.1, with the potentials In_d, Ga_d_GW, Zn, O and H, at 450 eV, in a periodic amorphous cell of about 72 metal atoms, made self-consistent at the one k-point (¼, ¼, ¼). Each run begins with a rough one in PBEsol, which in a charged cell gives a BRMIX warning, as it starts from neutral atoms. Every run is a single point at a structure that r²SCAN relaxed in our DFT code, in a cell that a learned potential had quenched. A defect's structure is a minimum from a search about one site. It needn't be the lowest there, nor its charge the stable one. The cell has one defect for about 100 O, and a uniform background cancels any charge. Its O are matched to the perfect film's by the least movement, which also names any vacant site, and a distance from the defect is from the nearest of that site and its H. r²SCAN and LAK are meta-GGAs, and HSE06 is a screened hybrid. A quadrupole coupling, as NMR sees it, is C_Q = eQV_zz/h, where V_zz is the largest principal value in size of the electric field gradient at the nucleus, with the atoms at rest and no spin. η is that tensor's asymmetry, from 0 to 1, and near 1 the sign of C_Q means little. Q is 2.85783 for ²H, −25.58 for ¹⁷O, 772 for ¹¹⁵In, 107 for ⁷¹Ga and 122 for ⁶⁷Zn, in mb (Pyykkö, Mol. Phys. 116, 1328, 2018), the last good to 8%. The cores are frozen, so their polarisation is left out. The atoms described are any H, any hydroxyl's O, the nearest metal to any H on metal and, where electrons are trapped, the nearby metal or pair of metals whose spheres gain most s electrons in r²SCAN. Beside an H, those must also match the metals that hold the electrons in our DFT code. If that leaves no O or no metal, the most changed one is added, which is that within 4 Å whose 1s level the defect moves most, up or down. In, Ga and Zn count as bonded to O within 2.65, 2.35 and 2.5 Å, and to H within 2.45, 2.2 and 2.25, and H to O within 1.3.", "film's_making": "The film is modelled by 6 cubic, periodic and stoichiometric cells of 150 atoms, with no surface and no hydrogen of their own. A learned potential cooled each from a melt, at 30 K/ps from 1,900 to 700 K, at no pressure. Most compositions were cooled more slowly, but those like this one then tend to crystallise. 2 more of this film's cells were dropped for beginning to crystallise. r²SCAN relaxed the cells to zero pressure, though a cube keeps a shear stress of about 1 GPa, and aged them: it put a vacancy (neutral, and +2) or a proton at each O, or a hydride beside each metal atom, relaxed, undid that and relaxed again, and kept any form that was over 0.04 eV lower with no O–O or metal–metal bond. A wider search can still find lower ones. A sputtered or ALD film isn't made so, and its structure may differ.", "known_errors": "Against PySCF's r²SCAN with all electrons in 11 small molecules, the gradients at In, Ga and Zn were on average 10 to 12% too small with the usual potentials, and 2 to 4% with semicore ones, which free the next s and p shells. With either they were about 4% too small at O, and 3% too large at H. In four cells of amorphous InGaZnO₄, semicore potentials raised In's by 10%, Ga's by 9% and Zn's by 4%. No value here is corrected for that. In five defects' cells with the usual potentials, a cutoff of 600 eV or four k-points moved an element's in r²SCAN by under 1% on average. No larger cell was tried, and no second code has repeated a film.", "lab_check": "Against seven measured couplings of Zn, Ga and O in crystalline oxides and hydroxides, r²SCAN's median miss was 20%, which misses our bar of 15%, LAK's 20% and HSE06's 18%. r²SCAN's were 20 to 26% too small at three Ga, 43% at the one Zn, and up to 17% too large at three O. With semicore potentials, which we tried afterwards, its median miss was 18%. We found none at In or H, or in a film.", "series": "Quadrupole couplings: added H atoms in amorphous In–Zn oxide (In:Zn = 1:5)", "cell": {"name": "cell 3, site 88, from a later search", "atoms_with_no_defect": "In12 Zn60 O78", "side_Å": 12.24, "film's_density_g/cm³": 5.92}, "charge": "+1", "hydrogen_is": "a hydroxyl", "atoms_within_4_Å_of_the_defect_or_described_below,_by_their_numbers_in_this_cell,_xyz_in_Å": "H 150: 0.00 0.00 0.00; O 126: 0.01 -0.63 -0.79; O 123: -0.08 1.24 1.05; Zn 26: -1.10 1.95 -0.46; Zn 59: 1.01 -2.21 -0.24; Zn 55: 0.24 0.35 -2.72; Zn 42: -1.58 -1.88 -1.25; Zn 45: -0.80 0.49 2.69; Zn 16: 1.61 2.15 1.28; O 113: -1.40 1.32 -2.52; O 95: -2.37 -0.53 2.06; Zn 22: -3.27 -0.21 0.36; O 136: 2.89 1.82 -0.22; O 146: -2.99 1.74 0.00; O 103: -0.47 -3.42 -0.91; O 79: 2.92 -0.93 1.97; O 106: 1.02 -3.14 1.58; O 127: 1.59 -0.79 -3.35; Zn 14: 3.75 0.14 0.55; O 143: -3.08 -2.23 -0.13; O 91: -0.57 3.63 -1.24; O 114: 0.36 -0.76 3.79; O 130: 2.74 -2.84 -0.47", "nuclei": [{"nucleus": "²H of atom 150", "is": "a hydroxyl's H", "neighbours_(and_how_many_O_each_metal_has)": "nearest O at 1.011 and 1.63 Å; its O has Zn at 1.95 Å (4 O), Zn at 2.07 Å (4 O), Zn at 2.17 Å (4 O)", "C_Q_MHz": {"r²SCAN": 0.169, "LAK": 0.167, "HSE06": 0.169}, "η": {"r²SCAN": 0.1, "LAK": 0.1, "HSE06": 0.1}}, {"nucleus": "¹⁷O of atom 126", "is": "a hydroxyl's O", "neighbours_(and_how_many_O_each_metal_has)": "Zn at 1.95 Å (4 O), Zn at 2.07 Å (4 O), Zn at 2.17 Å (4 O); H at 1.011 Å", "from_the_defect_Å": 1.01, "in_the_perfect_film": "Zn at 1.96 Å (4 O), Zn at 2.01 Å (4 O), Zn at 2.06 Å (4 O), Zn at 2.08 Å (5 O)", "moved_from_there_Å": 0.25, "in_the_perfect_film_in_r²SCAN": {"C_Q_MHz": -3.23, "η": 0.72}, "C_Q_MHz": {"r²SCAN": -3.97, "LAK": -4.17, "HSE06": -4.07}, "η": {"r²SCAN": 0.58, "LAK": 0.5, "HSE06": 0.59}}, {"nucleus": "⁶⁷Zn of atom 55", "is": "the most changed metal within 4 Å", "neighbours": "O at 1.87, 1.92, 2.11 and 2.17 Å; nearest metal Zn at 3.07 Å", "from_the_defect_Å": 2.75, "in_the_perfect_film": "O at 1.88, 1.93, 2.06 and 2.12 Å; nearest metal Zn at 2.71 Å", "moved_from_there_Å": 0.07, "in_the_perfect_film_in_r²SCAN": {"C_Q_MHz": 39.1, "η": 0.81}, "C_Q_MHz": {"r²SCAN": -40.6, "LAK": -41.1, "HSE06": -42.5}, "η": {"r²SCAN": 0.93, "LAK": 0.93, "HSE06": 0.87}}], "other_atoms_within_4_Å": {"columns": "the atom (and its neighbours), its distance from the defect in Å, C_Q in MHz in the perfect film in r²SCAN, the same here in r²SCAN, LAK and HSE06, and η here in r²SCAN", "rows": ["O 123 (Zn3, was Zn4) 1.63 4.12 3.63 3.34 3.76 0.69", "Zn 26 (4 O, was 5 O) 2.28 9.7 26.8 27.4 27.2 0.34", "Zn 59 (4 O) 2.44 -25.7 -25.5 -25.7 -26.7 0.77", "Zn 42 (4 O) 2.76 20.7 24.0 24.4 24.5 0.42", "Zn 45 (4 O) 2.85 -15.1 -16.1 -16.3 -16.9 0.69", "Zn 16 (4 O) 2.97 -11.0 12.3 12.5 12.6 0.88", "O 113 (InZn3) 3.17 -2.26 -1.56 -1.52 -1.53 0.24", "O 95 (Zn4) 3.19 -2.26 2.19 2.06 2.25 0.70", "Zn 22 (4 O) 3.30 23.7 27.0 27.6 27.2 0.37", "O 136 (InZn3) 3.43 2.63 -2.41 2.34 -2.51 1.00", "O 146 (InZn3) 3.46 2.46 1.38 1.39 1.39 0.59", "O 103 (In2Zn2) 3.57 2.46 1.88 1.76 2.01 0.43", "O 79 (In2Zn) 3.64 5.38 5.63 5.27 5.89 0.29", "O 106 (In2Zn2) 3.66 -2.00 -1.90 -1.78 -1.98 0.56", "O 127 (Zn4) 3.79 -1.81 1.92 1.81 1.98 0.48", "Zn 14 (4 O) 3.79 -17.2 -18.9 -19.3 -19.7 0.67", "O 143 (InZn3) 3.80 -4.63 -4.50 -4.35 -4.67 0.53", "O 91 (InZn3) 3.88 1.59 1.17 -1.12 1.25 0.96", "O 114 (InZn3) 3.88 3.00 -3.28 -3.08 -3.51 0.76", "O 130 (In2Zn2) 3.97 -2.68 -2.31 -2.23 -2.39 0.47"]}, "run_times": ["r²SCAN ground state, with core levels and field gradients, in VASP, 2 runs (150 to 151 atoms): 358 to 383 s each on 16 vCPUs (AMD EPYC).", "LAK ground state, with core levels and field gradients, in VASP (151 atoms): 399 s on 16 vCPUs (Intel Xeon).", "HSE06 ground state, with core levels and field gradients, in VASP (151 atoms): 2,672 s on 16 vCPUs (AMD EPYC)."]}